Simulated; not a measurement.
{"formula": "TiCo4Ga3", "space_group": "I4/mmm", "property": "relaxed structure and formation energy", "method": {"name": "r²SCAN", "program": "dft", "known_error": "On magnetic metals in our tests, it missed measured formation enthalpies by 0.08 eV per atom and volumes by 2% on average. Its competing phases and elements may have used any of our builds. Put on one zero, their energies agreed within 0.13 meV per atom in nine of ten, but about one magnetic run in fifty ended in another state."}, "notes": ["A learned potential took the relaxation's first steps, and DFT finished it. No distortion of lower symmetry was looked for, except any that an order of spins or orbitals brings, so the crystal may be unstable against one.", "The hull is built from a list of measured and predicted phases of these elements, in the same method. Most of those were relaxed by a learned potential and then loosely by DFT, which in a few left the potential's cell as it was.", "In our tests the cohesive energies of 22 transition metals missed by 0.4 eV per atom on average, and a compound carries its elements' errors in proportion.", "The states at the Fermi level are averaged over about 0.1 eV.", "A label such as Ga1 counts that element's sites, in the structure's order.", "The formation energy is relative to ω-Ti (lower in r²SCAN than its usual form), ferromagnetic fcc Co (lower in r²SCAN than its usual form) and α-Ga.", "Our list of phases has no other structure of this formula, so none was compared.", "r²SCAN puts the magnetic metals Cr, Fe and Co too low in energy beside many of their compounds, so one that has been made can seem unstable, most of all where that element is among its competing phases. In our tests, the formation energies of CoSb, Co₂P, Zr₂Co, HfCo₂, FeGe, FeSi and Cr₃Si lay about 0.1 to 0.2 eV per atom above measured ones, but those of Pt's alloys with Cr or Fe (CrPt₃, FePt, FePt₃ and Fe₃Pt) lay about as far below.", "r²SCAN can give a metal moments that are too large, or that the real one lacks, and can choose the wrong order."], "values": {"formation_energy_eV_per_atom": -0.343, "energy_above_hull_meV_per_atom": 5, "cohesive_energy_eV_per_atom": 4.36, "band_gap_eV": 0.0, "states_at_fermi_level_per_eV_per_atom": 0.28, "unenhanced_sommerfeld_coefficient_mJ_per_K2_per_mol_of_atoms": 0.66, "density_g_per_cm3": 8.53, "volume_Å3_per_atom": 11.99, "magnetic_order": "antiferromagnetic", "kind_of_order_is_decided_in_this_method": true, "net_moment_μB_per_formula_unit": 0.0, "dimensions_of_bonding": 3, "is_polar": false, "nearest_neighbours_Å": {"Co–Ga": 2.48, "Ti–Co": 2.51}, "neighbours": {"Ti": "8 Co at 2.51 Å and 6 Ga (2 at 2.82 and 4 at 2.91 Å)", "Co": "6 Ga (2 at 2.48, 2 at 2.49 and 2 at 2.51 Å), 2 Ti at 2.51 Å and 6 Co (1 at 2.78, 1 at 2.87 and 4 at 2.91 Å)", "Ga1": "8 Co at 2.51 Å, 2 Ga at 2.83 Å and 4 Ti at 2.91 Å", "Ga2": "8 Co (4 at 2.48 and 4 at 2.49 Å), 1 Ti at 2.82 Å and 5 Ga (1 at 2.83 and 4 at 2.91 Å)"}, "lowest_mixture_of_other_formulas": [{"formula": "CoGa", "space_group": "Pm-3m", "share_of_atoms": 0.5, "formation_energy_eV_per_atom": -0.189, "structure_is_from": "the Materials Project"}, {"formula": "Co2TiGa", "space_group": "Fm-3m", "share_of_atoms": 0.5, "formation_energy_eV_per_atom": -0.509, "structure_is_from": "the Materials Project"}], "energy_above_that_mixture_meV_per_atom": 5}, "structure": {"cell": {"a": 4.118, "c": 11.312}, "sites": [["Ti", "2a", 0, 0, 0], ["Co", "8g", 0, 0.5, 0.1271], ["Ga", "2b", 0, 0, 0.5], ["Ga", "4e", 0, 0, 0.2494]], "relaxed_in": "r²SCAN", "before_relaxation": {"source": "a calculated one from the Alexandria database", "space_group": "I4/mmm", "cell": {"a": 4.079, "c": 11.725}, "sites": [["Ti", "2a", 0, 0, 0], ["Co", "8g", 0, 0.5, 0.1268], ["Ga", "2b", 0, 0, 0.5], ["Ga", "4e", 0, 0, 0.2489]]}}, "notes_on_the_results": {"notes": ["The relaxed crystal is itself among the listed phases, one from Alexandria.", "Its electrons could fill whole bands, but these overlap the next by at least 1.64 eV."]}, "run_times": {"relaxation_and_ground_state": ["The learned potential PET-OMat, first guess at the structure, which DFT may not use (8 atoms): 7 s on 4 vCPUs (Intel Xeon).", "r²SCAN single point (8 atoms, 100 k-points, spin-polarised): 19 s on 4 vCPUs (AMD EPYC).", "r²SCAN relaxation, 3 runs (spin-polarised): from 13 s (8 atoms, 400 k-points, 6 steps) to 27 s (16 atoms, 200 k-points, 5 steps) on 16 vCPUs (AMD EPYC), summing to 54 s.", "r²SCAN single point, 13 runs: from 8 s (8 atoms, 512 k-points, light settings) to 37 s (8 atoms, 864 k-points, spin-polarised) on 4 vCPUs (AMD EPYC), summing to 5.1 min.", "r²SCAN single point, 6 runs (16 atoms, spin-polarised): from 11 s (256 k-points, light settings) to 27 s (432 k-points) on 16 vCPUs (AMD EPYC), summing to 92 s.", "r²SCAN single point with band energies (8 atoms, 864 k-points, bands at 187 k-points, spin-polarised): 24 s on 16 vCPUs (AMD EPYC).", "Together these used 67 vCPU-minutes."]}}